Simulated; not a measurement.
{"formula": "K2Zn(H2P2O7)2·2H2O", "space_group": "P-1", "property": "point defect", "of": {"defect": "N on O's site", "site": ["O", "2i", 0.2417, 0.488, 0.8317]}, "method": {"name": "HSE06 supercell at one k-point, with the atoms held where r²SCAN left them after a search in PBEsol, and corrected for its size", "program": "VASP 6.6.1, with our DFT code for the band gap and the permittivities, and pydefect 0.10.1 for the correction"}, "notes": ["Only the nearest neighbours are listed, so longer bonds may be left out.", "The remaining notes are on the crystal's structure and ground state.", "The gap in r²SCAN is typically 20 to 30% too narrow, by our tests."], "caution": "Some of these results are doubtful; see the notes after them.", "values": {"host_band_gap_eV": 7.13, "stable_charges": null, "transition_levels": [{"charges": "+2/0", "above_valence_band_eV": null, "below_conduction_band_eV": null}, {"charges": "0/-1", "above_valence_band_eV": 2.59, "below_conduction_band_eV": 4.55}]}, "structure": {"cell": {"a": 6.835, "b": 7.364, "c": 7.549, "alpha": 80.39, "beta": 72.46, "gamma": 82.96}, "sites": [["K", "2i", 0.3898, 0.7611, 0.2008], ["Zn", "1a", 0, 0, 0], ["H", "2i", 0.113, 0.3133, 0.7837], ["H", "2i", 0.1278, 0.1747, 0.642], ["H", "2i", 0.2508, 0.4529, 0.0315], ["H", "2i", 0.4477, 0.2259, 0.4266], ["P", "2i", 0.179, 0.2232, 0.2539], ["P", "2i", 0.2502, 0.6873, 0.7409], ["O", "2i", 0.0487, 0.2084, 0.7657], ["O", "2i", 0.0626, 0.7345, 0.6484], ["O", "2i", 0.2079, 0.1046, 0.1027], ["O", "2i", 0.2432, 0.8242, 0.8697], ["O", "2i", 0.2417, 0.488, 0.8317], ["O", "2i", 0.2661, 0.1433, 0.413], ["O", "2i", 0.2671, 0.4153, 0.1639], ["O", "2i", 0.4343, 0.7099, 0.5591]], "relaxed_in": "r²SCAN", "starting_structure": "a measured one from the Crystallography Open Database"}, "ground_state": {"method": "r²SCAN", "program": "our DFT code", "energy_above_hull_meV_per_atom": 0, "magnetic_order": "none"}, "notes_on_the_results": {"notes": ["Charges from +3 to −1 were calculated, in a supercell of 93 atoms whose images lie 9.6 Å apart. There, at one mean-value k-point, away from Γ, VASP relaxed 15 defect structures with PBEsol, and then, with r²SCAN, the best at each charge that the defect held. A relaxation stops, often at its first step in the second functional, once it is predicted to gain under 4 meV more in the first or 8 meV in the second, and that gain is counted. One that runs out of steps may have up to 50 meV left. The size correction (after Kumagai and Oba) uses a static permittivity of 5.1 to 6.6 by axis. Of three sites it is on the one that is lowest at a charge of −1, by 0.46 and 0.81 eV in PBEsol. Its other charges were started only there, and on another site its levels may differ. Of the eight sites that O has, only three were calculated.", "VASP then ran HSE06 on four of the defect's structures and on the perfect cell, with the atoms held. Those are the states that were stable in r²SCAN or might become so, and the hybrid hasn't tested any other charge. The valence-band top is the perfect cell's highest level, moved by r²SCAN's step from its k-point to the true top, and the gap of 7.1 eV is HSE06's by our DFT code.", "The study in r²SCAN has these doubts. The closed shell at a charge of +1 came out unstable beside a stable open one, from whose structure it wasn't started. So a lower form or spin of it may have been missed, and its energy and levels aren't settled. The hybrid ran only on its structures, so a level beside a charge of +1 isn't settled here either.", "As the Fermi level rises through the gap, the defect's charge seems to go from +2 to 0, then −1. (+2/0) isn't settled, and came out 0.92 eV above the valence-band top and 6.21 eV below the conduction-band bottom. It takes more than one electron at once (negative U), and there the charge +1 lies 0.22 eV higher. (0/−1) lies 2.59 eV above the valence-band top and 4.55 eV below the conduction-band bottom.", "Counting from the valence-band top, the study from r²SCAN's energies, in the same gap, has (+2/0) at 0.81 eV; (0/−1) at 2.61 eV. Not all of that study's levels are settled.", "At a charge of −1, it has 2 H at 1.02 to 1.46 Å and 1 P at 1.56 Å, where O had 2 H at 1.51 to 1.78 Å and 1 P at 1.51 Å. At a charge of 0, with one unpaired electron and 81% of the atoms' spin on one N, it has 2 H at 1.08 to 1.79 Å and 1 P at 1.65 Å, where O had 2 H at 1.51 to 1.78 Å and 1 P at 1.51 Å. At a charge of +2, with one unpaired electron and 71% of the atoms' spin on one N, it has 1 O at 1.49 Å, 1 P at 1.66 Å and 1 H at 1.75 Å, where O had 2 H at 1.51 to 1.78 Å and 1 P at 1.51 Å (of which 1 H is now 3.20 Å away), and lies 1.0 Å off the site, and one H atom has moved 1.0 Å away from the defect's site.", "At a charge of +2, HSE06 leaves a force of 0.7 eV/Å, net of any in the perfect cell, on an atom, so that state might gain up to some tenths of an eV by relaxing.", "HSE06 often makes so wide a gap too narrow, by a few tenths of an eV or, in the widest, by over 2 eV, so levels may lie further from one edge or both than is given, and one just inside the true gap may be missed."], "on_the_method": {"known_error": "Only two deep acceptors' levels were checked, which were 0.06 and 0.13 eV deeper than measured."}}, "run_times": {"this_property": ["Our DFT code, r²SCAN single point (31 atoms, 36 k-points): 9 s on 16 vCPUs (AMD EPYC).", "Our DFT code, HSE06 single point with band energies (31 atoms, 3×3×3 k-mesh, bands at 1 k-point): 2.9 min on 16 vCPUs (AMD EPYC).", "Our DFT code, r²SCAN single point with band energies (31 atoms, 60 k-points, bands at 4 k-points): 11 s on 16 vCPUs (AMD EPYC).", "Our DFT code, r²SCAN DFPT Γ-point phonons, permittivity and Born charges with their ground state (31 atoms, 36 k-points, further k-points of its own for the field's response): 97 s on 16 vCPUs (AMD EPYC).", "pydefect, finite-size charge corrections, 19 runs: 2 to 4 s each on 4 vCPUs (AMD EPYC), summing to 58 s.", "Its runs, timed or not, include those on the perfect crystal, and the semilocal search for the defect's structures."]}}